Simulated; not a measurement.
{"formula": "Na2AuZn3", "space_group": "R-3m", "property": "electric field gradients and quadrupole couplings", "method": {"name": "r²SCAN", "program": "dft", "known_error": "These runs use's own PAW data, which differ from the ground state's."}, "notes": ["The gradients are for atoms at rest. Vzz is the tensor's principal value of largest size. A coupling is the size of eQVzz/h, for the isotope's tabulated quadrupole moment Q (Stone, IAEA, INDC(NDS)-0833, 2021).", "Spin–orbit coupling is left out, which can move the gradients at and beside Au. In our tests it moved some heavy elements' by next to nothing, and Bi's in Bi₂Se₃ by over half."], "caution": "Some of these results are doubtful; see the notes after them.", "values": {"sites": {"Na": {"Vzz_1e21_V_per_m2": 0.09, "asymmetry": 0.0, "isotope": "23Na", "quadrupole_coupling_size_MHz": 0.22, "highest_NQR_line_MHz": 0.11}, "Au": {"Vzz_1e21_V_per_m2": -12.2, "asymmetry": 0.0, "Vzz_axis": "along c", "isotope": "197Au", "quadrupole_coupling_size_MHz": 161, "highest_NQR_line_MHz": 80.5}, "Zn": {"Vzz_1e21_V_per_m2": -4.03, "asymmetry": 0.39, "isotope": "67Zn", "quadrupole_coupling_size_MHz": 11.9, "highest_NQR_line_MHz": 3.47}}}, "structure": {"cell": {"a": 5.33, "c": 13.374}, "sites": [["Na", "6c", 0, 0, 0.3728], ["Au", "3a", 0, 0, 0], ["Zn", "9d", 0.5, 0, 0.5]], "relaxed_in": "r²SCAN", "starting_structure": "a calculated one from the Alexandria database"}, "ground_state": {"method": "r²SCAN", "program": "dft", "energy_above_hull_meV_per_atom": 33, "magnetic_order": "none"}, "notes_on_the_results": {"notes": ["By Löwdin's projections in the DFT code, Au's d orbitals hold 9.81 electrons, and dxy + dx²−y² − (dxz + dyz)/2 − dz² is +0.05, with z along the axis of Vzz. These counts move charge from anions to cations, so they compare only between sites with like neighbours, and to about 0.03 electron. A positive imbalance makes Vzz more positive, but uneven p orbitals, which aren't counted, often outweigh it.", "The gradient at Au is less sure than the known error says. Those of linear gold(I) were 11 to 38% too small, and those of square-planar gold(III) up to 1.9 mm/s off, most of all where the measured one is near zero.", "At Na and Zn, a coarser mesh of k-points may change the gradient by up to a quarter, or by 0.04 × 10²¹ V/m² where it is small.", "The remaining notes are on the crystal's structure and ground state.", "The crystal lies 33 meV per atom above another structure of this formula, one built by analogy with a form of Na₂PtZn₃, in space group P6_3/mmc."]}, "run_times": {"this_property": ["r²SCAN single point with electric field gradients (6 atoms, 16×16×16 k-mesh): 90 s on 4 vCPUs (Intel Xeon).", "r²SCAN single point with electric field gradients on a coarser k-mesh as a check (6 atoms, 12×12×12 k-mesh): 12 s on 4 vCPUs (Intel Xeon).", "r²SCAN single point (6 atoms, 1,024 k-points): 27 s on 4 vCPUs (Intel Xeon).", "Together these used 8.6 vCPU-minutes."]}}